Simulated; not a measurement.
{"material": "amorphous SiO₂/largely crystalline HfO₂ with an oxide layer of 75% Y and 25% B", "family": "dipole layers between amorphous silica and largely crystalline hafnia", "design": {"dopant": "Y", "codopant": "B", "share": 25}, "added_cations_1e14_per_cm2": {"B": 1.81, "Y": 5.44}, "method": "Learned potentials made this structure. NEP89 quenched the two films, and PET-MAD relaxed them, and then, with every mass set to 25 u, melted the middle of the stack at 5000 K, held it at 3200 K for 4.5 ps, cooled it to 1400 K in 9 ps and then to 100 K, and relaxed it. r²SCAN at 500 eV (PAW, Γ point, dipole correction) then relaxed it for up to 12 steps, towards 0.12 eV/Å. Atoms tagged 0 stayed where the potentials put them, and those tagged 2 moved as one body. The undoped stacks' and crystalline oxides' values were calculated beforehand in the DFT code, with the same PAW files. A threshold shift is the vacuum step of a blank, which is the same stack with a layer of HfO₂, less this stack's.", "check_against_measurements": "This method missed its check: for six elements, differences between mean shifts were 0.32 V off, where 0.25 was allowed and predicting no change gives 0.44. That supports a large change's direction, and not its size. The other quantities are unchecked. No measured shift was compared for B. Measured with Y alone, in other stacks: −0.14 V for 0.1 nm of its oxide, and −0.22 V for 0.7 nm (Zheng et al., IEEE Transactions on Electron Devices, 2022).", "limits": "There is no silicon channel, gate metal or fixed charge, and the layer was put at the interface by hand. The potentials have no explicit long-range electrostatics. PET-MAD's energies favour large dipoles more than r²SCAN's do, so it probably exaggerates differences between layers. The slab's free faces can set its gap. The melt's height is fixed by an assumed volume for each oxide, which the added thickness mostly repeats.", "note": "This is one small glass. Its step scatters from glass to glass by 0.6 to 1.2 V, depending on the layer, so only the mean of many is a prediction. A state's shares are as the DFT code divides it among the atoms, and another division would give other shares.", "zero_of_the_shifts": "The blank only adds HfO₂ to HfO₂, which should shift nothing, yet its vacuum step lies 0.26 ± 0.05 V from that of the stack with no layer, for an unknown cause. So the zero of these shifts is unsure by about that much, and those from the blank were mostly more negative than the measured ones.", "threshold_shift_of_all_cells_V": {"mean": -0.289, "standard_error": 0.069, "cells": 127, "mean_from_the_stack_with_no_layer": -0.021}, "r2SCAN": {"vacuum_step_hafnia_less_silica_eV": -1.665, "slab_gap_eV": 4.178, "highest_filled_state_shares": {"Si": 0.01, "O": 0.95, "Hf": 0.01, "B": 0.0, "Y": 0.03}, "lowest_empty_state_shares": {"Si": 0.0, "O": 0.4, "Hf": 0.6, "B": 0.0, "Y": 0.0}, "threshold_shift_V": 0.137, "largest_force_left_eV_per_angstrom": 0.174, "dopants": {"B": {"effective_coordination_number": 2.96, "oxygen_bond_angstrom": 1.374, "share_of_its_oxygens_on_Si": 0.0, "share_of_its_oxygens_on_Hf": 0.83}, "Y": {"effective_coordination_number": 5.57, "oxygen_bond_angstrom": 2.289, "share_of_its_oxygens_on_Si": 0.19, "share_of_its_oxygens_on_Hf": 0.81}}, "Si_O_Si_bridges": 45, "oxygens_on_one_Si": 6, "O_O_bonds": 0}, "structure_from_the_learned_potentials": {"cell_angstrom": [10.5, 10.5, 29.0], "elements": "Si O O O O O O O O O Si O Si O O Si Si Si O O O O Si O O O O O Si O O Si O O O Si Si O O O O O O O O Si O Si O O Si Si Si O Si Si Si Si O O Si O O Si O O O Si O O Si O O O Hf Hf Hf O O Hf Hf O O O O Hf O O O Hf O O Hf O O O Hf O O Hf Hf Hf O Hf O O O O Hf O Hf O O O Hf Hf O O O O Hf O Hf O Hf O O O O Hf O O O O O O O Hf O O O O Hf Hf O B Y O Y Y O O B O O Y O Y Y O O O O O", "tags": "10111111100010110000100100100100111111000100100010111111100011001100011121121111111122221112121212122121122122222111212221212212122211211121122211111111111111111111", "positions_angstrom": [[6.77, 4.178, 11.343], [1.604, 3.578, 8.555], [9.157, 1.621, 9.363], [10.246, 3.757, 10.417], [7.592, 5.458, 11.971], [8.18, 9.703, 9.789], [7.906, 10.42, 12.281], [5.921, 4.644, 10.06], [5.72, 9.687, 10.627], [5.848, 6.997, 8.917], [1.526, 3.075, 7.021], [8.261, 9.441, 5.29], [9.293, 2.496, 10.685], [1.726, 1.472, 6.956], [9.802, 6.951, 11.846], [0.473, 8.066, 11.634], [8.939, 3.014, 5.936], [4.393, 4.19, 6.963], [9.164, 0.213, 7.413], [5.529, 4.785, 5.905], [3.974, 1.027, 10.244], [5.599, 0.946, 6.119], [9.341, 0.075, 5.796], [7.663, 6.623, 15.789], [7.541, 5.536, 7.475], [2.897, 3.779, 6.358], [2.634, 0.781, 12.503], [0.413, 10.182, 5.534], [8.28, 0.438, 8.734], [1.877, 7.444, 12.159], [4.138, 5.215, 8.196], [7.196, 8.347, 5.922], [1.774, 5.276, 10.771], [7.346, 7.982, 11.711], [1.452, 0.41, 10.051], [9.495, 0.231, 12.658], [1.675, 9.431, 9.392], [5.966, 4.688, 14.827], [1.435, 9.415, 7.774], [3.192, 10.084, 5.886], [8.231, 4.339, 5.233], [9.923, 1.553, 11.829], [5.116, 2.912, 7.659], [6.744, 0.899, 8.449], [8.373, 6.662, 9.672], [7.1, 5.345, 5.915], [7.702, 2.66, 6.96], [7.386, 6.855, 8.418], [3.183, 9.019, 9.9], [7.171, 6.848, 5.235], [1.336, 3.874, 10.128], [4.904, 5.8, 9.52], [2.533, 1.235, 10.975], [7.816, 3.028, 10.999], [4.432, 10.065, 9.723], [8.315, 6.74, 11.285], [7.244, 9.493, 11.109], [1.708, 10.411, 6.517], [7.702, 8.119, 7.452], [9.097, 1.572, 5.145], [6.012, 3.259, 14.018], [5.781, 3.576, 12.446], [4.488, 10.1, 8.115], [6.295, 1.896, 7.257], [0.63, 8.392, 10.046], [9.622, 0.655, 14.198], [5.653, 8.899, 5.94], [4.717, 10.113, 6.506], [10.487, 3.394, 6.447], [2.168, 2.789, 10.968], [2.75, 6.074, 11.822], [4.051, 6.324, 10.802], [4.679, 5.981, 23.855], [9.008, 4.036, 18.527], [4.842, 6.058, 18.06], [6.117, 9.484, 22.328], [0.564, 0.954, 15.643], [4.324, 6.342, 16.129], [2.068, 2.391, 15.165], [5.247, 9.413, 17.915], [2.349, 7.614, 19.704], [9.668, 5.765, 16.552], [6.218, 9.402, 20.162], [6.259, 6.015, 20.251], [2.237, 5.983, 23.804], [0.867, 2.483, 22.323], [9.929, 9.482, 23.855], [5.003, 0.734, 22.037], [3.63, 2.597, 19.846], [7.613, 0.504, 19.766], [0.953, 7.564, 18.289], [10.252, 7.733, 22.04], [3.314, 0.874, 14.329], [5.004, 7.732, 22.042], [1.107, 5.914, 20.224], [10.253, 4.234, 22.039], [10.421, 2.596, 18.285], [2.237, 2.483, 23.796], [3.751, 8.093, 18.391], [8.783, 4.231, 23.432], [6.12, 2.482, 22.333], [7.454, 4.423, 19.738], [9.929, 5.982, 23.855], [7.539, 7.699, 19.676], [1.286, 1.01, 17.9], [5.003, 4.231, 22.041], [2.278, 0.73, 21.841], [3.588, 5.906, 19.667], [0.868, 5.983, 22.329], [2.237, 9.486, 23.802], [3.531, 4.23, 23.429], [7.488, 2.485, 23.811], [7.531, 4.228, 21.848], [6.905, 2.453, 16.94], [2.505, 4.212, 19.622], [10.274, 5.913, 18.554], [7.53, 0.738, 21.848], [6.443, 4.765, 18.012], [7.53, 7.732, 21.847], [4.678, 9.482, 23.852], [3.531, 0.731, 23.427], [9.705, 2.472, 16.384], [6.117, 5.981, 22.331], [6.609, 2.472, 20.009], [3.532, 7.731, 23.43], [7.488, 9.486, 23.802], [4.119, 0.356, 18.804], [2.281, 4.234, 21.843], [1.077, 2.536, 20.143], [8.782, 7.732, 23.431], [9.931, 2.481, 23.852], [10.252, 0.732, 22.037], [9.321, 1.201, 19.135], [3.812, 4.14, 17.634], [4.678, 2.48, 23.855], [7.407, 2.568, 14.4], [4.805, 9.898, 14.006], [2.438, 0.917, 19.681], [7.488, 5.984, 23.804], [3.203, 5.43, 13.24], [8.802, 6.078, 19.937], [2.28, 7.732, 21.846], [0.868, 9.483, 22.327], [8.783, 0.732, 23.431], [4.648, 0.264, 16.217], [8.705, 6.765, 16.642], [10.333, 9.505, 18.389], [1.957, 10.214, 15.128], [7.922, 4.144, 16.195], [5.138, 2.361, 18.115], [1.098, 4.328, 18.15], [1.497, 9.544, 20.079], [5.163, 9.861, 15.293], [8.849, 7.553, 17.785], [6.227, 7.606, 18.147], [3.379, 4.32, 15.24], [10.436, 9.43, 12.357], [7.874, 0.854, 15.921], [5.813, 6.928, 14.757], [4.62, 2.564, 14.516], [9.681, 10.254, 16.559], [6.885, 0.127, 17.941], [8.788, 9.284, 19.878], [6.009, 8.932, 15.852]]}, "structure_after_r2SCAN": {"cell_angstrom": [10.5, 10.5, 29.0], "elements": "Si O O O O O O O O O Si O Si O O Si Si Si O O O O Si O O O O O Si O O Si O O O Si Si O O O O O O O O Si O Si O O Si Si Si O Si Si Si Si O O Si O O Si O O O Si O O Si O O O Hf Hf Hf O O Hf Hf O O O O Hf O O O Hf O O Hf O O O Hf O O Hf Hf Hf O Hf O O O O Hf O Hf O O O Hf Hf O O O O Hf O Hf O Hf O O O O Hf O O O O O O O Hf O O O O Hf Hf O B Y O Y Y O O B O O Y O Y Y O O O O O", "tags": "10111111100010110000100100100100111111000100100010111111100011001100011121121111111122221112121212122121122122222111212221212212122211211121122211111111111111111111", "positions_angstrom": [[6.695, 4.159, 11.366], [1.604, 3.578, 8.555], [9.126, 1.61, 9.411], [10.225, 3.731, 10.446], [7.537, 5.427, 11.966], [8.142, 9.657, 9.724], [7.738, 10.434, 12.159], [5.872, 4.639, 10.071], [5.64, 9.604, 10.575], [5.848, 6.997, 8.917], [1.526, 3.075, 7.021], [8.261, 9.441, 5.29], [9.24, 2.492, 10.732], [1.726, 1.472, 6.956], [9.765, 6.889, 11.845], [0.374, 8.055, 11.603], [8.939, 3.014, 5.936], [4.393, 4.19, 6.963], [9.164, 0.213, 7.413], [5.529, 4.785, 5.905], [3.894, 0.973, 10.286], [5.599, 0.946, 6.119], [9.341, 0.075, 5.796], [6.903, 6.331, 15.737], [7.541, 5.536, 7.475], [2.897, 3.779, 6.358], [2.29, 0.556, 12.372], [0.413, 10.182, 5.534], [8.28, 0.438, 8.734], [1.813, 7.49, 12.105], [4.138, 5.215, 8.196], [7.196, 8.347, 5.922], [1.781, 5.244, 10.813], [7.324, 7.956, 11.639], [1.347, 0.432, 9.917], [9.3, 0.179, 12.621], [1.591, 9.416, 9.375], [5.274, 4.235, 14.971], [1.435, 9.415, 7.774], [3.192, 10.084, 5.886], [8.231, 4.339, 5.233], [9.816, 1.548, 11.913], [5.116, 2.912, 7.659], [6.744, 0.899, 8.449], [8.37, 6.615, 9.664], [7.1, 5.345, 5.915], [7.702, 2.66, 6.96], [7.386, 6.855, 8.418], [3.091, 9.009, 9.887], [7.171, 6.848, 5.235], [1.314, 3.86, 10.138], [4.895, 5.811, 9.503], [2.405, 1.181, 10.909], [7.752, 3.005, 11.052], [4.353, 10.03, 9.712], [8.274, 6.697, 11.279], [7.171, 9.439, 11.014], [1.708, 10.411, 6.517], [7.702, 8.119, 7.452], [9.097, 1.572, 5.145], [5.478, 2.978, 13.917], [5.636, 3.602, 12.436], [4.488, 10.1, 8.115], [6.295, 1.896, 7.257], [0.535, 8.381, 10.014], [9.257, 0.444, 14.195], [5.653, 8.899, 5.94], [4.717, 10.113, 6.506], [10.487, 3.394, 6.447], [2.118, 2.75, 10.98], [2.749, 6.166, 11.766], [4.007, 6.409, 10.716], [3.886, 5.416, 23.837], [8.29, 3.478, 18.565], [4.115, 5.52, 18.116], [5.325, 8.919, 22.311], [0.112, 0.465, 15.713], [3.539, 5.806, 16.219], [1.596, 1.948, 15.257], [4.516, 8.839, 18.0], [1.563, 7.051, 19.693], [8.831, 5.279, 16.562], [5.457, 8.856, 20.138], [5.478, 5.446, 20.235], [1.445, 5.418, 23.786], [0.075, 1.918, 22.305], [9.137, 8.918, 23.837], [4.21, 0.169, 22.019], [2.866, 2.035, 19.785], [6.875, -0.047, 19.728], [0.207, 6.996, 18.255], [9.459, 7.168, 22.023], [2.812, 0.551, 14.227], [4.212, 7.167, 22.024], [0.312, 5.362, 20.22], [9.461, 3.669, 22.021], [9.684, 2.056, 18.289], [1.445, 1.918, 23.779], [3.024, 7.512, 18.462], [7.991, 3.667, 23.414], [5.328, 1.918, 22.316], [6.687, 3.858, 19.711], [9.137, 5.418, 23.837], [6.81, 7.152, 19.676], [0.616, 0.49, 17.889], [4.211, 3.667, 22.023], [1.486, 0.166, 21.824], [2.795, 5.317, 19.664], [0.076, 5.419, 22.311], [1.445, 8.922, 23.784], [2.738, 3.666, 23.412], [6.696, 1.921, 23.793], [6.739, 3.664, 21.83], [6.302, 1.92, 17.028], [1.728, 3.639, 19.657], [9.505, 5.364, 18.535], [6.738, 0.173, 21.83], [5.764, 4.287, 17.988], [6.738, 7.168, 21.829], [3.886, 8.917, 23.835], [2.739, 0.166, 23.409], [9.079, 1.967, 16.392], [5.325, 5.417, 22.313], [5.852, 1.9, 19.988], [2.74, 7.166, 23.413], [6.695, 8.921, 23.784], [3.362, -0.238, 18.852], [1.488, 3.67, 21.825], [0.307, 1.973, 20.148], [7.99, 7.167, 23.413], [9.139, 1.916, 23.834], [9.459, 0.167, 22.019], [8.588, 0.603, 19.05], [3.193, 3.55, 17.572], [3.886, 1.915, 23.838], [6.788, 2.21, 14.438], [4.415, 9.734, 14.07], [1.686, 0.349, 19.68], [6.696, 5.419, 23.786], [3.339, 5.665, 13.199], [8.034, 5.524, 19.92], [1.488, 7.168, 21.829], [0.076, 8.918, 22.309], [7.991, 0.167, 23.414], [4.051, 0.054, 16.271], [7.906, 6.34, 16.619], [9.541, 8.94, 18.343], [1.464, 9.804, 14.973], [7.174, 3.696, 16.248], [4.418, 1.706, 18.033], [0.372, 3.793, 18.146], [0.707, 8.977, 20.053], [4.444, 9.542, 15.404], [8.098, 7.09, 17.802], [5.501, 7.047, 18.164], [2.884, 3.82, 15.39], [10.261, 9.403, 12.287], [7.374, 0.479, 15.877], [4.902, 6.465, 14.721], [4.027, 2.273, 14.117], [9.117, 9.729, 16.451], [6.202, -0.49, 17.898], [8.042, 8.745, 19.916], [4.799, 8.349, 15.97]]}, "run_times": ["melt and quench of 2 cells with the learned potential PET-MAD, 64 runs (164 atoms): 1,966 to 5,581 s each on 4 vCPUs (AMD EPYC, Intel Xeon).", "r²SCAN relaxation, 127 runs (164 atoms): 121 to 955 s each on 16 vCPUs (AMD EPYC, Intel Xeon).", "HSE06 single point, 4 runs (164 atoms): 541 to 671 s each on 16 vCPUs (AMD EPYC)."]}